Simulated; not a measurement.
{"formula": "CsRbPdI4", "space_group": "Pmmm", "property": "refractive index and optical absorption", "method": {"name": "r²SCAN+rVV10 by independent particles, moved to HSE06's gap, without excitons, local fields, phonons or spin–orbit coupling", "program": "dft", "known_error": "In our tests on 54 crystals with direct gaps over 1.2 eV, it missed the refractive index measured below the gap by 3% on average, while Abbe numbers were about a quarter too high, and absorption near the edge was often only half the measured."}, "notes": ["If p, d or f levels of I form a band edge, spin–orbit coupling mixes them, which can brighten a weak or forbidden transition, though not one that parity forbids, and can shrink the spread between polarisations.", "The onsets share the error of HSE06's gap. In our tests on nine compounds of Pd, Pt or Ir without moments, none an oxide, fluoride or chloride, HSE06 missed the measured gap by 0.3 eV on average, either way.", "Coordinates of k are in the reciprocal axes of the conventional cell.", "The remaining notes are on the crystal's structure and ground state.", "In our tests on compounds of Rh, Ir, Pd, Pt or Au with oxygen or a halogen, the gap in r²SCAN+rVV10 was typically 30 to 50% narrower than HSE06's, which may itself be too wide."], "caution": "Some of these results are doubtful; see the notes after them.", "values": {"refractive_index_at_long_wavelengths": 1.93, "electronic_permittivity": 3.74, "refractive_index_at_589_nm": 2.07, "refractive_index_at_589_nm_by_polarisation": {"along a": 1.75, "along b": 2.23, "along c": 2.18}, "birefringence_at_long_wavelengths": 0.324, "birefringence_at_589_nm": 0.477, "abbe_number": null, "onset_of_direct_absorption_at_1_per_μm_eV": 2.73, "onset_above_band_gap_eV": 0.9, "onset_of_direct_absorption_at_10_per_μm_eV": 2.95, "direct_absorption_at_589_nm_per_μm": 0, "efficiency_of_an_ideal_solar_cell_0.5_μm_thick_by_direct_absorption_percent": 5.4}, "structure": {"cell": {"a": 4.871, "b": 8.033, "c": 8.324}, "sites": [["Cs", "1a", 0, 0, 0], ["Rb", "1g", 0, 0.5, 0.5], ["Pd", "1d", 0.5, 0, 0.5], ["I", "4v", 0.5, 0.2341, 0.2768]], "relaxed_in": "r²SCAN+rVV10", "starting_structure": "a calculated one from the Open Quantum Materials Database"}, "ground_state": {"method": "r²SCAN+rVV10", "program": "dft", "energy_above_hull_meV_per_atom": 28, "magnetic_order": "none"}, "notes_on_the_results": {"notes": ["Every transition is moved up by 0.89 eV, which makes the least direct gap 2.14 eV, as in HSE06. The band gap in HSE06 is 1.83 eV, and without phonons nothing is absorbed between the two.", "The transition across r²SCAN+rVV10's least direct gap, at the zone-boundary point k = (0, 0.5, 0.5), is forbidden or nearly so: its Kane energy 2|p|²/m is under 0.01 eV. The first transition at that point whose mean Kane energy is 1 eV or more lies 1.93 eV higher.", "Direct absorption that is under 1 per μm, but can still matter in a thick piece, begins at the least direct gap of 2.14 eV.", "Some polarisation reaches 1 per μm at 2.71 eV, and at 5.15 eV all of them do, a spread of 2.45 eV. By axis, it is first reached at 5.15 eV along a, 2.71 eV along b and 2.74 eV along c.", "Up to 9 eV, the mean ε₂, smoothed by 0.1 eV, has peaks of 2.7 at 3.2 eV and 3.0 at 4.4 eV.", "The mean index rises by 0.1726 from 656 to 486 nm, for an Abbe number of 6.2, which doesn't count, since the crystal absorbs at or near those wavelengths.", "Sunlight (AM1.5G) offers 18.9 mA/cm² above the band gap of 1.83 eV, of which a film 500 nm thick on a mirror, with no reflection at its front, absorbs 4.0 by direct transitions. With only the radiative loss of a perfect absorber with that gap, a film's efficiency would be 5.4%. With so indirect a gap a real film also absorbs with a phonon's help, as silicon does, and could be far more efficient.", "Spin–orbit coupling, which is left out, narrows the least direct gap by 0.14 eV, and may move the onsets by as much. The absorption at 589 nm could then be much stronger."]}, "run_times": {"this_property": ["HSE06 single point with band energies (7 atoms, 54 k-points, bands at 6 k-points): 32 s on 16 vCPUs (Intel Xeon).", "r²SCAN+rVV10 single point with independent-particle optics (7 atoms, 54 k-points, 111 bands, k·p interpolation between the k-points): 1.8 min on 4 vCPUs (Intel Xeon).", "r²SCAN+rVV10 single point with independent-particle optics (7 atoms, 54 k-points, 1 k-point for the optics, 19 empty bands): 40 s on 4 vCPUs (Intel Xeon).", "Together these used 18 vCPU-minutes."]}}